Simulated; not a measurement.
{"formula": "WMoCr2", "space_group": "P4/mmm", "property": "electric field gradients and quadrupole couplings", "method": {"name": "r²SCAN", "program": "dft", "known_error": "In our tests on 74 crystals, none a known magnet or with a U, 83 quadrupole couplings lay typically 10% from the measured ones, but small ones can be far off, and in four salts with nearly degenerate d orbitals Fe's Mössbauer splittings were mostly 1.6 to 3 times too large."}, "notes": ["The gradients are for atoms at rest. Vzz is the tensor's principal value of largest size. A coupling is the size of eQVzz/h, for the isotope's tabulated quadrupole moment Q (Stone, IAEA, INDC(NDS)-0833, 2021).", "Spin–orbit coupling is left out, which can move the gradients at and beside W. In our tests it moved some heavy elements' by next to nothing, and Bi's in Bi₂Se₃ by over half.", "We haven't compared a gradient at W with measurement, so the known error doesn't cover it.", "The gradients are those of the magnetic state, whose order, uneven filling of the orbitals or slight distortion can give a site a gradient or an asymmetry that the structure's symmetry forbids. Where it makes a site's atoms differ, the largest is given. An NQR line leaves out the hyperfine field of that order, which would split it.", "The remaining notes are on the crystal's structure and ground state.", "r²SCAN puts the magnetic metals Cr, Fe and Co too low in energy beside many of their compounds, so one that has been made can seem unstable, most of all where that element is among its competing phases."], "caution": "Some of these results are doubtful; see the notes after them.", "structure": {"cell": {"a": 3.009, "c": 6.02}, "sites": [["W", "1a", 0, 0, 0], ["Mo", "1b", 0, 0, 0.5], ["Cr", "2h", 0.5, 0.5, 0.2507]], "relaxed_in": "r²SCAN", "starting_structure": "a calculated one from the Alexandria database"}, "values": {"sites": {"W": {"Vzz_1e21_V_per_m2": -0.11, "asymmetry": 0.0}, "Mo": {"Vzz_1e21_V_per_m2": -0.01}, "Cr": {"Vzz_1e21_V_per_m2": 0.02}}}, "ground_state": {"method": "r²SCAN", "program": "dft", "energy_above_hull_meV_per_atom": 167, "magnetic_order": "ferrimagnetic", "kind_of_order_is_decided_in_this_method": false}, "notes_on_the_results": {"notes": ["At Cr, a coarser mesh of k-points changes the gradient by 33%.", "By Löwdin's projections, Cr's d orbitals hold 5.22 electrons, and dxy + dx²−y² − (dxz + dyz)/2 − dz² is 0.00, with z along the axis of Vzz. These counts move charge from anions to cations, so they compare only between sites with like neighbours, and to about 0.03 electron. A positive imbalance makes Vzz more positive, but uneven p orbitals, which aren't counted, often outweigh it.", "At W and Mo, a coarser mesh of k-points may change the gradient by up to a quarter, or by 0.04 × 10²¹ V/m² where it is small.", "At Mo the asymmetry comes out as 0.00, and 95Mo's coupling and highest NQR line as 0.0061 and 0.0018 MHz. Only Vzz is given as a value, and it shows only that the gradient is near zero, since in a metal so small a one may be mostly the k-mesh's noise.", "At Cr the asymmetry comes out as 0.00, with Vzz along c, and 53Cr's coupling and highest NQR line as 0.066 and 0.033 MHz. Only Vzz is given as a value, and it shows only that the gradient is near zero, since in a metal so small a one may be mostly the k-mesh's noise.", "The remaining notes are on the crystal's structure and ground state.", "DFT often gives a metal weak moments that the real one lacks, so this one's may not be real."]}, "run_times": {"this_property": ["r²SCAN single point with electric field gradients, 2 runs (4 atoms, spin-polarised): 37 s (7,056 k-points) and 82 s (17,576 k-points) on 16 vCPUs (Intel Xeon).", "r²SCAN single point (4 atoms, 3,872 k-points, spin-polarised): 88 s on 4 vCPUs (Intel Xeon).", "Together these used 38 vCPU-minutes."]}}